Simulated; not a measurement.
{"formula": "La2Cu2Al", "space_group": "Immm", "property": "plasma frequency and Fermi velocity", "method": {"name": "r²SCAN", "program": "The DFT code and BoltzTraP2 26.3.1", "known_error": "In our tests on 28 metals, its plasma frequencies missed the measured ones by 13% in the median and were mostly too high, most of all in the magnets Fe and FeSn, at 1.7 and 2.6 times the measured."}, "notes": ["BoltzTraP2 interpolated the bands from 313 irreducible k-points. The sums over the Fermi surface are at 300 K, without spin–orbit coupling. The plasma frequency is Drude's, unscreened. All electrons are taken to have one mean free path λ, which isn't calculated. Correlations that make electrons heavier are left out."], "caution": "The crystal's structure or ground state is in some doubt; see the notes after the results.", "values": {"plasma_frequency_eV": 3.83, "rms_fermi_velocity_1e5_m_per_s": 3.52, "resistivity_times_mean_free_path_1e-16_ohm_m2": 12.7, "lowest_plasma_frequency_eV": 3.3, "highest_plasma_frequency_eV": 4.39, "resistivity_times_mean_free_path_along_best_axis_1e-16_ohm_m2": 9.85, "resistivity_times_mean_free_path_along_worst_axis_1e-16_ohm_m2": 16.5}, "structure": {"cell": {"a": 4.33, "b": 5.631, "c": 9.217}, "sites": [["La", "4i", 0, 0, 0.3033], ["Cu", "4g", 0, 0.2539, 0], ["Al", "2b", 0, 0.5, 0.5]], "relaxed_in": "r²SCAN", "starting_structure": "a calculated one from the Alexandria database"}, "ground_state": {"method": "r²SCAN", "program": "dft", "energy_above_hull_meV_per_atom": 9, "magnetic_order": "none"}, "notes_on_the_results": {"notes": ["The plasma frequency is 4.39 eV along b, 3.72 along a and 3.30 along c, with a root mean square of 3.83. On their own k-mesh, these sums have 1.02 states per eV and atom at the Fermi level.", "The resistivity times λ is 9.85 × 10⁻¹⁶ Ω m² along b, 13.4 along a and 16.5 along c, with a harmonic mean of 12.7.", "The remaining notes are on the crystal's structure and ground state.", "Learned potentials relaxed some other structures of this formula and put them higher, and DFT didn't calculate them, so one may still be lower."]}, "run_times": {"this_property": ["r²SCAN single point with band energies, 3 runs (5 atoms, 480 k-points): from 15 s (bands at 136 k-points) to 22 s (bands at 313 k-points) on 4 vCPUs (AMD EPYC), summing to 56 s.", "BoltzTraP2, band interpolation and Boltzmann transport, 2 runs (5 atoms, 5 bands): 5 s (136 irreducible k-points) and 5 s (313 irreducible k-points) on 4 vCPUs (AMD EPYC).", "Together these used 4.4 vCPU-minutes."]}}